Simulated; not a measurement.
{"formula": "Ag2AsO4", "space_group": "Fddd", "property": "relaxed structure and formation energy", "method": {"name": "r²SCAN", "program": "dft", "known_error": "On oxides and halides in our tests, it missed measured formation enthalpies by 0.07 eV per atom and volumes by 1% on average. Its competing phases and elements may have used any of our builds. Put on one zero, their energies agreed within 0.13 meV per atom in nine of ten, but about one magnetic run in fifty ended in another state."}, "notes": ["A learned potential took the relaxation's first steps, and DFT finished it. No distortion of lower symmetry was looked for, except any that an order of spins or orbitals brings, so the crystal may be unstable against one.", "The hull is built from a list of measured and predicted phases of these elements, in the same method. Most of those were relaxed by a learned potential and then loosely by DFT, which in a few left the potential's cell as it was.", "In our tests the cohesive energies of 22 transition metals missed by 0.4 eV per atom on average, and a compound carries its elements' errors in proportion.", "The states at the Fermi level are averaged over about 0.1 eV.", "The formation energy is relative to fcc Ag, black As (not its usual form) and O₂ molecules.", "Our list of phases has no other structure of this formula, so none was compared.", "Without a U, r²SCAN can turn an insulating oxide or halide with moments into a metal.", "r²SCAN can give a metal moments that are too large, or that the real one lacks, and can choose the wrong order."], "values": {"formation_energy_eV_per_atom": -0.79, "energy_above_hull_meV_per_atom": 0, "cohesive_energy_eV_per_atom": 3.64, "band_gap_eV": 0.0, "states_at_fermi_level_per_eV_per_atom": 0.26, "unenhanced_sommerfeld_coefficient_mJ_per_K2_per_mol_of_atoms": 0.61, "density_g_per_cm3": 6.22, "volume_Å3_per_atom": 13.53, "magnetic_order": "ferromagnetic", "kind_of_order_is_decided_in_this_method": true, "net_moment_μB_per_formula_unit": 1.0, "dimensions_of_bonding": 3, "is_polar": false, "nearest_neighbours_Å": {"As–O": 1.7, "Ag–O": 2.2}, "neighbours": {"Ag": "6 O (2 at 2.20, 2 at 2.37 and 2 at 2.69 Å)", "As": "4 O at 1.70 Å [AsO₄ tetrahedron, angles 105 to 112°]", "O": "1 As at 1.70 Å and 3 Ag (1 at 2.20, 1 at 2.37 and 1 at 2.69 Å)"}, "shortest_distances_of_other_pairs_Å": {"Ag–Ag": 3.39}, "lowest_mixture_of_other_formulas": [{"formula": "Ag3AsO4", "space_group": "C2/c", "share_of_atoms": 0.686, "formation_energy_eV_per_atom": -0.757, "structure_is_by_analogy": true}, {"formula": "AgAs2O6", "space_group": "C2/c", "share_of_atoms": 0.257, "formation_energy_eV_per_atom": -1.049, "structure_is_from": "our own calculations"}, {"formula": "O2", "space_group": "C2/m", "share_of_atoms": 0.057, "formation_energy_eV_per_atom": -0.028, "structure_is_from": "the Materials Project"}], "energy_above_that_mixture_meV_per_atom": 0}, "structure": {"origin_choice": 2, "cell": {"a": 6.004, "b": 10.285, "c": 12.273}, "sites": [["Ag", "16f", 0.125, 0.4521, 0.125], ["As", "8a", 0.125, 0.125, 0.125], ["O", "32h", 0.0344, 0.2741, 0.4524]], "relaxed_in": "r²SCAN", "before_relaxation": {"source": "a guess, made by putting other elements into another crystal's structure, and relaxing or resizing it with learned potentials", "space_group": "Fddd", "origin_choice": 2, "cell": {"a": 5.969, "b": 10.507, "c": 12.224}, "sites": [["Ag", "16f", 0.125, 0.4469, 0.125], ["As", "8a", 0.125, 0.125, 0.125], ["O", "32h", 0.0345, 0.2759, 0.4529]]}}, "notes_on_the_results": {"notes": ["Through its 6 O, Ag shares edges with 4 Ag and 1 As, and corners with 4 Ag (Ag–O–Ag 122°) and 4 As. Through its 4 O, As shares edges with 2 Ag, and corners with 8 Ag.", "The relaxed crystal is itself among the listed phases, one built by analogy with a form of AgHgAsO₄.", "It has no gap, as the valence and conduction bands overlap, by at least 0.26 eV."]}, "run_times": {"relaxation_and_ground_state": ["The learned potential PET-MAD, first guess at the structure, which DFT may not use (14 atoms): 13 s on 4 vCPUs (AMD EPYC).", "r²SCAN single point, 7 runs (14 atoms): from 8 s (5×5×5 k-mesh, light settings) to 29 s (5×5×5 k-mesh, spin-polarised, light settings) on 4 vCPUs (AMD EPYC), summing to 1.9 min.", "r²SCAN single point, 10 runs (spin-polarised): from 5 s (14 atoms, 5×5×5 k-mesh, light settings) to 32 s (56 atoms, 48 k-points, light settings) on 16 vCPUs (AMD EPYC), summing to 2.7 min.", "r²SCAN relaxation, 8 runs (spin-polarised): from 26 s (28 atoms, 54 k-points, 6 steps) to 1.8 min (56 atoms, 144 k-points, 2 steps) on 16 vCPUs (AMD EPYC), summing to 7.8 min.", "r²SCAN single point with band energies, 5 runs (14 atoms, 576 k-points, spin-polarised): from 21 s (bands at 27 k-points) to 66 s (bands at 639 k-points) on 16 vCPUs (AMD EPYC), summing to 2.8 min.", "Together these used 3.7 vCPU-hours."]}}